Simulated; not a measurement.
{"material": "amorphous As₂₇Ge₂₂Te₅₁", "family": "infrared chalcogenide glasses", "design": {"base": "Te", "second": "As", "second_percent": 27, "third": "Ge", "third_percent": 22, "fourth": null, "fourth_percent": 0}, "nominal_atomic_percent": {"As": 27.0, "Ge": 22.0, "Te": 51.0}, "method": "One cell of this glass, which learned potentials quenched from the melt and DFT then relaxed. One cell's values scatter about the glass's. The melts were cooled under a load, which was chosen to bring six trial glasses near their measured densities. So fast a quench leaves more disorder than a real glass has, and the composition may really crystallise or unmix. VASP then calculated the cells in r²SCAN+rVV10 at one k-point, without spin. A learned potential proposes how the ions follow a strain or a field, and directions in which it slides are pinned. That can leave one cell's modulus a fifth too high. The moduli are Voigt's averages, an upper bound. Neighbours are counted within 0.4 Å of the sum of their covalent radii but not across four-membered rings, and their means are over the atoms. The mean bond length averages each kind of bond's median. The formation energy is from the elements' crystals and molecules, with no correction. The electrons' responses are plain r²SCAN's. The spectrum is of independent electrons on a finer mesh, with the empty bands raised by HSE06's shift. Tauc's line is fitted where α is 100,000 to 400,000 per cm. The index is at 1550 nm, from that spectrum alone. The index leaves out the defects' absorption, below the Tauc gap or under 0.25 eV in r²SCAN. A nearly gapless cell's index can be a fifth from the others'.", "check_against_measurements": {"summary": "Against measurements on chalcogenide films and glasses, this method's mean error, and its root-mean-square error in a change, were: density 3% low and 4% (32 cases, and 1 with no value); Young's modulus 14% low and 20% (32 cases); index 7% high and 11% (18 cases); dielectric constant κ 4% high and 24% (8 cases, and 2 with no value); Tauc gap 22% low and 29% (27 cases). Over amorphous materials of all sorts, they were 1% high and 2% for 50 bond lengths, and 1% high and 13% for 53 coordination numbers. Between like materials the Tauc gap did no better than predicting no change. There were too few cases to judge dielectric constant κ. No formation energy or thermal conductivity was compared.", "properties": {"density": {"bar": "met", "least_change_taken_as_resolved": "10%"}, "Young's modulus": {"bar": "missed, with an error in a change of 20%, against a bar of 13% and 44% for predicting no change", "least_change_taken_as_resolved": "22%"}, "refractive index": {"bar": "missed, with an error in a change of 11%, against a bar of 3.5% and 22% for predicting no change", "least_change_taken_as_resolved": "13%"}, "mean bond length": {"bar": "missed, with an error in a change of 2.7% among films, against a bar of 2% and 22% for predicting no change", "least_change_taken_as_resolved": "4%"}, "mean coordination number": {"bar": "missed, with an error in a change of 13% (15% among films), against a bar of 10% and 69% for predicting no change", "least_change_taken_as_resolved": "17%"}}, "failed": {"Tauc gap, between like materials": "an error in a change of 29%, against a bar of 9% and 24% for predicting no change"}}, "atoms_in_the_cell": {"As": 26, "Ge": 21, "Te": 49}, "density_g_per_cm3": 5.311, "youngs_modulus_gpa": 22.672, "mean_coordination": 2.708, "mean_bond_length_angstrom": 2.613, "formation_energy_ev_per_atom": 0.073, "static_dielectric_constant": 21.668, "refractive_index": 4.339, "tauc_gap_ev": 0.642, "bulk_modulus_gpa": 17.152, "shear_modulus_gpa": 8.859, "electronic_dielectric_constant": 15.06, "hse06_gap_between_levels_at_gamma_ev": 0.775, "failures": [], "structure_from_the_learned_potential": {"cubic_cell_side_angstrom": 14.456, "positions_angstrom": {"As": [[9.598, 2.164, 5.967], [7.591, 6.176, 6.883], [11.893, 13.531, 10.508], [11.165, 0.333, 6.449], [10.615, 7.003, 8.709], [0.011, 12.914, 1.469], [13.552, 5.79, 11.472], [6.218, 11.05, 0.323], [3.402, 5.026, 10.928], [11.304, 9.146, 9.739], [1.096, 0.57, 10.423], [11.752, 10.133, 5.029], [3.667, 5.519, 7.336], [2.447, 6.236, 4.126], [13.192, 10.723, 12.786], [14.044, 2.479, 9.93], [6.733, 8.901, 4.157], [6.997, 7.463, 2.173], [4.578, 9.247, 0.972], [8.997, 6.351, 3.199], [5.737, 7.162, 5.625], [8.029, 7.543, 13.317], [5.215, 5.454, 9.29], [9.038, 10.133, 9.984], [4.589, 10.009, 3.423], [9.433, 13.852, 7.883]], "Ge": [[11.05, 13.695, 4.149], [11.246, 0.088, 14.346], [2.828, 7.867, 7.287], [2.431, 13.851, 4.454], [9.173, 11.419, 7.316], [11.837, 1.556, 10.676], [0.118, 6.216, 9.239], [10.45, 2.7, 2.711], [4.278, 1.695, 1.396], [4.995, 8.338, 10.177], [5.684, 4.257, 13.316], [11.316, 6.714, 1.141], [1.582, 2.826, 3.865], [10.984, 9.965, 13.505], [0.11, 10.676, 0.411], [7.91, 9.262, 0.704], [3.675, 13.051, 8.42], [7.93, 2.559, 10.246], [7.592, 1.269, 13.764], [0.425, 6.881, 0.661], [12.722, 13.15, 12.833]], "Te": [[8.61, 1.078, 3.676], [3.941, 3.195, 5.017], [4.49, 6.545, 12.88], [11.351, 3.84, 4.87], [9.365, 4.69, 1.146], [6.22, 12.529, 8.742], [7.363, 4.801, 4.617], [2.967, 1.091, 8.615], [13.217, 4.914, 0.642], [6.181, 3.094, 8.342], [10.645, 7.386, 12.912], [10.26, 10.129, 1.532], [7.145, 14.26, 6.607], [9.199, 11.429, 12.277], [10.293, 3.005, 9.126], [5.053, 9.24, 7.448], [5.165, 10.886, 11.24], [9.423, 7.991, 6.57], [2.575, 10.305, 13.939], [12.461, 1.124, 1.995], [4.725, 0.764, 3.938], [14.122, 13.243, 9.131], [0.361, 3.61, 12.129], [4.134, 2.678, 12.0], [7.853, 0.218, 11.294], [12.775, 6.411, 7.363], [3.006, 11.968, 6.131], [1.539, 8.503, 5.101], [2.816, 6.382, 1.542], [7.947, 4.485, 12.017], [0.196, 4.933, 4.348], [7.699, 7.92, 10.585], [0.707, 7.589, 12.603], [5.107, 0.06, 14.062], [5.812, 3.811, 1.439], [1.732, 2.211, 1.327], [0.61, 14.022, 13.514], [13.368, 12.075, 4.518], [8.886, 13.648, 0.541], [0.427, 0.884, 5.137], [11.87, 10.794, 7.695], [2.489, 12.573, 2.183], [9.468, 11.46, 4.609], [2.623, 11.752, 10.437], [13.842, 8.82, 2.091], [1.405, 8.494, 9.357], [11.054, 2.324, 13.039], [6.161, 12.051, 2.759], [1.547, 4.264, 8.206]]}}, "structure_relaxed_by_dft": {"cubic_cell_side_angstrom": 14.487, "positions_angstrom": {"As": [[9.921, 2.393, 5.623], [7.361, 6.427, 6.975], [11.899, 13.347, 10.437], [11.445, 0.471, 5.926], [10.553, 6.929, 8.902], [14.483, 12.829, 1.381], [13.401, 5.614, 11.689], [6.216, 11.044, 0.333], [3.371, 5.139, 11.0], [11.422, 9.04, 9.86], [1.148, 0.408, 10.38], [11.766, 9.933, 4.973], [3.545, 5.599, 7.429], [2.591, 6.332, 4.234], [13.232, 10.61, 12.794], [14.048, 2.299, 9.964], [6.355, 9.372, 4.448], [6.834, 7.789, 2.63], [4.511, 9.266, 0.978], [8.87, 6.718, 3.527], [5.47, 7.547, 5.909], [8.131, 7.394, 13.676], [5.194, 5.556, 9.333], [9.177, 10.083, 10.05], [4.259, 10.274, 3.341], [9.768, 14.182, 7.511]], "Ge": [[10.905, 13.625, 3.798], [11.251, 14.38, 14.354], [2.63, 7.909, 7.564], [2.509, 13.875, 4.416], [9.577, 11.704, 7.386], [11.842, 1.356, 10.707], [14.369, 6.15, 9.408], [10.623, 2.757, 1.994], [4.273, 1.718, 1.309], [5.184, 8.533, 10.602], [5.748, 4.264, 13.342], [11.382, 6.828, 1.268], [1.568, 2.905, 3.854], [11.006, 10.039, 13.607], [0.162, 10.567, 0.374], [7.886, 9.275, 0.932], [4.136, 13.163, 8.367], [7.98, 2.569, 10.223], [7.519, 1.172, 13.594], [0.345, 6.713, 0.8], [12.703, 13.028, 12.779]], "Te": [[8.65, 1.498, 3.459], [3.936, 3.253, 4.968], [4.652, 6.624, 12.998], [11.581, 3.924, 4.238], [9.019, 5.399, 1.245], [6.793, 12.273, 8.256], [7.549, 4.873, 4.864], [2.887, 1.004, 8.482], [13.081, 4.77, 0.796], [6.155, 3.241, 8.421], [10.73, 7.473, 13.06], [10.258, 10.181, 1.609], [7.49, 14.0, 6.145], [9.26, 11.516, 12.313], [10.39, 2.971, 9.208], [4.823, 9.348, 7.781], [5.465, 11.107, 11.402], [9.372, 8.1, 6.803], [2.567, 10.129, 13.837], [12.478, 0.741, 2.064], [4.746, 0.835, 3.862], [14.129, 13.205, 9.048], [0.226, 3.417, 12.195], [4.072, 2.777, 12.043], [7.546, 0.174, 11.053], [12.618, 6.133, 7.482], [3.266, 12.018, 6.06], [1.529, 8.544, 5.261], [2.811, 6.423, 1.638], [8.054, 4.414, 12.087], [0.315, 5.068, 4.545], [7.835, 7.943, 10.768], [0.64, 7.35, 12.757], [5.017, 0.009, 14.005], [6.022, 3.659, 1.388], [1.764, 2.444, 1.274], [0.552, 13.956, 13.481], [13.169, 12.013, 4.357], [8.793, 13.632, 0.451], [0.483, 0.88, 5.07], [12.107, 10.531, 7.656], [2.504, 12.763, 2.043], [9.382, 11.03, 4.797], [2.998, 11.746, 10.306], [13.887, 8.787, 2.134], [1.011, 8.517, 9.497], [10.975, 2.134, 13.041], [6.107, 12.143, 2.761], [1.572, 4.292, 8.554]]}}, "run_times": ["melt and quench on a learned NEP in LAMMPS, and an anneal on PET-MAD-S 1.6, 6 runs (96 to 102 atoms): 670 to 713 s each on 4 vCPUs (Intel Xeon).", "r²SCAN+rVV10 relaxation in VASP, 6 runs (96 to 102 atoms): 452 to 2,444 s each on 16 vCPUs (AMD EPYC, Intel Xeon).", "r²SCAN response to a field in VASP, 3 runs (96 to 102 atoms): 1,798 to 3,105 s each on 16 vCPUs (AMD EPYC, Intel Xeon).", "r²SCAN+rVV10 force constants in VASP, 3 runs (96 to 102 atoms): 465 to 714 s each on 16 vCPUs (AMD EPYC).", "r²SCAN+rVV10 elastic constants in VASP, 6 runs (96 to 102 atoms): 564 to 1,083 s each on 16 vCPUs (AMD EPYC, Intel Xeon).", "HSE06 levels in VASP, 4 runs (96 to 102 atoms): 144 to 196 s each on 16 vCPUs (AMD EPYC, Intel Xeon).", "r²SCAN optical spectrum in VASP, 4 runs (96 to 102 atoms): 462 to 579 s each on 16 vCPUs (AMD EPYC).", "r²SCAN response to a field in VASP, with no result: 63 s on 16 vCPUs (AMD EPYC)."]}